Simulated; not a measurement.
{"formula": "BiCuPtSe3", "space_group": "P2_12_12_1", "property": "band gap", "method": {"name": "HSE06, without phonons or spin–orbit coupling, but for the values that name the coupling", "program": "dft", "known_error": "In our tests on nine compounds of Pd, Pt or Ir without moments, none an oxide, fluoride or chloride, HSE06 missed the measured gap by 0.3 eV on average, either way."}, "notes": ["HSE06's band edges were sought on its k-mesh, at points where the ground state's bands lie at or near their edges, and where its own levels pointed to a narrower gap. So a place that symmetry doesn't fix is usually taken from those bands, and is only rough.", "The change that spin–orbit coupling makes to the gap is from HSE06 made self-consistent with it.", "Coordinates of k are in the reciprocal axes of the conventional cell.", "The remaining notes are on the crystal's structure and ground state.", "The ground state's band edges weren't searched for again with spin–orbit coupling, so its gap with that may be too wide. The ground state's two gaps alone don't show whether spin–orbit coupling has inverted the bands."], "caution": "Some of these results are doubtful; see the notes after them.", "values": {"band_gap_eV": 0.97, "gap_type": "indirect", "valence_top_at": "Γ", "conduction_bottom_at": "near k = (0.29, 0, 0)", "least_direct_gap_eV": 1.02, "least_direct_gap_at": "near k = (0.29, 0, 0)", "band_gap_with_spin_orbit_eV": 0.7, "least_direct_gap_with_spin_orbit_eV": 0.74}, "structure": {"cell": {"a": 5.094, "b": 8.076, "c": 13.314}, "sites": [["Bi", "4a", 0.1098, 0.1213, 0.138], ["Cu", "4a", 0.0319, 0.1135, 0.4426], ["Pt", "4a", 0.0077, 0.6365, 0.7489], ["Se", "4a", 0.2389, 0.1364, 0.9126], ["Se", "4a", 0.2399, 0.634, 0.9121], ["Se", "4a", 0.2446, 0.3836, 0.7011]], "relaxed_in": "r²SCAN", "starting_structure": "a calculated one from the Open Quantum Materials Database"}, "ground_state": {"method": "r²SCAN", "program": "dft", "energy_above_hull_meV_per_atom": 0, "band_gap_eV": 0.46, "band_gap_with_spin_orbit_eV": 0.31, "magnetic_order": "none"}, "notes_on_the_results": {"notes": ["In so narrow a gap the coupling may have inverted the bands, which this calculation doesn't check."]}, "run_times": {"this_property": ["HSE06 single point with band energies, 2 runs (24 atoms): 77 s (18 k-points, bands at 12 k-points) and 1.8 min (30 k-points, bands at 13 k-points) on 32 vCPUs (AMD EPYC).", "HSE06 single point with band energies (24 atoms, 8 k-points, bands at 11 k-points): 1.7 min on 16 vCPUs (AMD EPYC).", "HSE06 single point (24 atoms, 30 k-points): 62 s on 32 vCPUs (AMD EPYC).", "HSE06 single point, 2 runs (24 atoms): 36 s (8 k-points) and 51 s (18 k-points) on 16 vCPUs (AMD EPYC).", "HSE06+SOC single point with band energies (24 atoms, 18 k-points, bands at 2 k-points): 7.8 min on 32 vCPUs (AMD EPYC).", "Together these used 7.2 vCPU-hours."]}}